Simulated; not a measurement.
{"formula": "LiTlSrO3", "space_group": "P2_1/m", "property": "relaxed structure and formation energy", "method": {"name": "r²SCAN", "program": "our DFT code", "known_error": "On oxides and halides in our tests, it missed measured formation enthalpies by 0.07 eV per atom and volumes by 1% on average. Its competing phases and elements may have used any of our builds. Put on one zero, their energies agreed within 0.13 meV per atom in nine of ten, but about one magnetic run in fifty ended in another state."}, "notes": ["A learned potential took the relaxation's first steps, and DFT finished it. No distortion of lower symmetry was looked for, except any that an order of spins or orbitals brings, so the crystal may be unstable against one.", "The values with spin–orbit coupling rest on a further run, with no atom moved. All the others leave it out. In our tests on six compounds, our DFT code and VASP differed by 0.01 eV per atom on average in the coupling's effect on the formation energy.", "The hull is built from a list of measured and predicted phases of these elements, in the same method. Most of those were relaxed by a learned potential and then loosely by DFT, which in a few left the potential's cell as it was.", "Without spin–orbit coupling, which lowers free atoms of Tl, Pb, Bi and Po, the cohesive energy is too high.", "A label such as O1 counts that element's sites, in the structure's order.", "The formation energy is relative to bcc Li, hcp Tl, fcc Sr (ferromagnetic in r²SCAN, unlike the real metal; the moments lower that metal by about 8 meV per Sr atom) and O₂ molecules.", "Our list of phases has no other structure of this formula, so none was compared.", "The gap in r²SCAN is typically 20 to 30% too narrow, by our tests."], "structure": {"cell": {"a": 7.041, "b": 3.422, "c": 7.119, "beta": 103.68}, "sites": [["Li", "2e", 0.0888, 0.25, 0.0923], ["Tl", "2e", 0.6673, 0.25, 0.6725], ["Sr", "2e", 0.1854, 0.25, 0.727], ["O", "2e", 0.1096, 0.25, 0.3605], ["O", "2e", 0.5655, 0.25, 0.3445], ["O", "2e", 0.8162, 0.25, 0.9829]], "relaxed_in": "r²SCAN", "before_relaxation": {"source": "a calculated one from the Alexandria database", "space_group": "P2_1/m", "cell": {"a": 7.144, "b": 3.472, "c": 7.196, "beta": 103.87}, "sites": [["Li", "2e", 0.0892, 0.25, 0.0918], ["Tl", "2e", 0.6676, 0.25, 0.6729], ["Sr", "2e", 0.1857, 0.25, 0.7253], ["O", "2e", 0.1076, 0.25, 0.3608], ["O", "2e", 0.567, 0.25, 0.3451], ["O", "2e", 0.8147, 0.25, 0.9846]]}}, "values": {"formation_energy_eV_per_atom": -1.841, "energy_above_hull_meV_per_atom": 27, "cohesive_energy_eV_per_atom": 4.17, "band_gap_eV": 1.69, "gap_is_direct": false, "least_direct_gap_eV": 1.89, "density_g_per_cm3": 6.91, "volume_Å3_per_atom": 13.89, "magnetic_order": "none", "formation_energy_with_spin_orbit_eV_per_atom": -1.826, "band_gap_with_spin_orbit_eV": 1.68, "least_direct_gap_with_spin_orbit_eV": 1.88, "dimensions_of_bonding": 3, "is_polar": false, "nearest_neighbours_Å": {"Li–O": 1.88, "Tl–O": 2.21, "Sr–O": 2.54}, "neighbours": {"Li": "4 O (1 at 1.88, 1 at 1.89 and 2 at 1.96 Å) [LiO₄ tetrahedron, angles 104 to 122°]", "Tl": "6 O at 2.21 to 2.37 Å [TlO₆ octahedron, angles 84 to 102°]", "Sr": "7 O at 2.54 to 2.68 Å [1 more O at 3.51 Å]", "O1": "1 Li at 1.88 Å, 2 Tl at 2.37 Å and 3 Sr (1 at 2.54 and 2 at 2.65 Å)", "O2": "3 Tl (1 at 2.27 and 2 at 2.35 Å) and 2 Sr at 2.59 Å", "O3": "3 Li (1 at 1.89 and 2 at 1.96 Å), 1 Tl at 2.21 Å and 2 Sr at 2.68 Å"}, "shortest_distances_of_other_pairs_Å": {"Li–Li": 2.33, "Li–Tl": 2.71, "Li–Sr": 2.84, "Tl–Tl": 3.42, "Sr–Sr": 3.42, "Tl–Sr": 3.5}, "lowest_mixture_of_other_formulas": [{"formula": "Tl2Sr2O5", "space_group": "Cmc2_1", "share_of_atoms": 0.6, "formation_energy_eV_per_atom": -1.826, "structure_is_from": "the Materials Project"}, {"formula": "Li5TlO4", "space_group": "P4_2/nmc", "share_of_atoms": 0.333, "formation_energy_eV_per_atom": -1.721, "structure_is_from": "the Materials Project"}, {"formula": "SrO", "space_group": "Fm-3m", "share_of_atoms": 0.067, "formation_energy_eV_per_atom": -2.976, "structure_is_from": "the Materials Project"}], "energy_above_that_mixture_meV_per_atom": 27}, "notes_on_the_results": {"notes": ["Through its 4 O, Li shares edges with 2 Li, 2 Tl and 3 Sr, and corners with 2 Li (Li–O–Li 122°), 1 Tl and 3 Sr. Through its 6 O, Tl shares edges with 2 Li, 4 Tl and 4 Sr, and corners with 1 Li and 6 Sr. Through its 7 O, Sr shares faces with 2 Sr, edges with 3 Li, 4 Tl and 2 Sr, and corners with 3 Li and 6 Tl.", "No moments survive from a start with parallel spins.", "The band gap is indirect, from the zone-boundary point k = (0.5, 0, −0.5) to Γ. The least direct gap lies at Γ. Here k is in the reciprocal axes of the conventional cell."]}, "run_times": {"relaxation_and_ground_state": ["The learned potential PET-MAD, first guess at the structure, which DFT may not use (12 atoms): 12 s on 4 vCPUs (AMD EPYC).", "Our DFT code, r²SCAN single point, 3 runs (12 atoms): from 9 s (36 k-points) to 26 s (252 k-points) on 4 vCPUs (Intel Xeon), summing to 57 s.", "Our DFT code, r²SCAN relaxation (12 atoms, 60 k-points, 6 steps): 61 s on 4 vCPUs (Intel Xeon).", "Our DFT code, r²SCAN single point with band energies (12 atoms, 60 k-points, bands at 128 k-points): 11 s on 16 vCPUs (Intel Xeon).", "Our DFT code, r²SCAN single point with band energies (12 atoms, 60 k-points, bands at 21 k-points): 10 s on 4 vCPUs (Intel Xeon).", "Our DFT code, r²SCAN+SOC single point with band energies (12 atoms, 36 k-points, bands at 14 k-points): 10 s on 16 vCPUs (Intel Xeon).", "Together these used 15 vCPU-minutes."]}}